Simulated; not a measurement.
{"formula": "K2Li2PuSe4", "space_group": "C2/m", "property": "Bader charges", "method": {"name": "r²SCAN+rVV10, with Bader's analysis of the density", "program": "our DFT code", "known_error": "In our tests on over 100 crystals, our DFT code's and VASP's mean charges of an element differed by 0.01 e in the median, and by about 0.3 e at most, in perchlorates, where our DFT code's match a calculation with all the electrons."}, "notes": ["Sites are numbered by element in the order of the structure's list, and are given only where an element's atoms differ by 0.05 e or more.", "A Bader charge is not an oxidation state: in a salt it's usually smaller, and in an alloy it also counts how the atoms share the space.", "Our own script averages the atoms' charges, and gives any maximum of the density on a bond between two like atoms of a non-metal or metalloid to those atoms.", "The values leave out spin–orbit coupling.", "The remaining notes are on the crystal's structure and ground state.", "A partly filled 5f shell has several states in r²SCAN, and a calculation can end in one that is up to 0.1 eV per atom above the lowest, with another gap and another ranking of the magnetic orders.", "r²SCAN puts the filled 5f levels of plutonium too high and the empty ones too low, so the real gap may be much wider than r²SCAN's.", "r²SCAN+rVV10 can choose the wrong magnetic order, or give one to a crystal that really has none."], "caution": "The crystal's structure or ground state is in some doubt; see the notes after the results.", "structure": {"cell": {"a": 15.225, "b": 4.224, "c": 7.664, "beta": 110.31}, "sites": [["K", "4i", 0.1374, 0, 0.5627], ["Li", "4i", 0.3179, 0, 0.0113], ["Pu", "2a", 0, 0, 0], ["Se", "4i", 0.1966, 0, 0.178], ["Se", "4i", 0.4844, 0, 0.2371]], "relaxed_in": "r²SCAN+rVV10", "starting_structure": "a calculated one from the Alexandria database"}, "values": {"mean_charges_e": {"K": 0.81, "Li": 0.87, "Pu": 1.82, "Se": -1.3}, "charges_of_unlike_sites_e": {"Se1": -1.39, "Se2": -1.2}, "mean_basin_volumes_Å3": {"K": 22.1, "Li": 3.6, "Pu": 20.1, "Se": 39.9}}, "ground_state": {"method": "r²SCAN+rVV10", "program": "our DFT code", "energy_above_hull_meV_per_atom": null, "magnetic_order": "antiferromagnetic"}, "notes_on_the_results": {"notes": ["The remaining notes are on the crystal's structure and ground state.", "The ground state's moments on plutonium are the spins alone, without the orbital moments that spin–orbit coupling brings. The real moments on plutonium, and their order, may be quite different, or they may vanish.", "The gap can differ in other magnetic orders that lie close in energy.", "The f electrons can settle in several states here, and a plain start needn't reach the lowest. So after a first relaxation and search of the magnetic orders, our DFT code searched for it, on coarse settings and with no symmetry imposed. The r²SCAN+rVV10 structure and order were then found again, starting from that search's orbitals. A lower state may still exist, as in a larger cell. The crystal isn't compared with competing phases, since their orbitals weren't searched in that way. The ground state wasn't run with spin–orbit coupling."]}, "run_times": {"this_property": ["Our DFT code, r²SCAN+rVV10 single point with Bader charges (18 atoms, 108 k-points, spin-polarised): 5.5 min on 4 vCPUs (Intel Xeon)."]}}